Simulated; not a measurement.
{"formula": "Sr2Ca3As3", "space_group": "P6_3/mcm", "property": "plasma frequency and Fermi velocity", "method": {"name": "r²SCAN+rVV10", "program": "The DFT code and BoltzTraP2 26.3.1", "known_error": "In our tests on 28 metals, its plasma frequencies missed the measured ones by 13% in the median and were mostly too high, most of all in the magnets Fe and FeSn, at 1.7 and 2.6 times the measured."}, "notes": ["BoltzTraP2 interpolated the bands from 112 irreducible k-points. The sums over the Fermi surface are at 300 K, without spin–orbit coupling. The plasma frequency is Drude's, unscreened. All electrons are taken to have one mean free path λ, which isn't calculated. Correlations that make electrons heavier are left out.", "These are the figures of the magnetic order that is given, and can change much with that order."], "caution": "Some of these results are doubtful; see the notes after them.", "values": {"plasma_frequency_eV": 0.84, "rms_fermi_velocity_1e5_m_per_s": 2.9, "resistivity_times_mean_free_path_1e-16_ohm_m2": 210, "lowest_plasma_frequency_eV": 0.57, "highest_plasma_frequency_eV": 1.21, "resistivity_times_mean_free_path_along_best_axis_1e-16_ohm_m2": 109, "resistivity_times_mean_free_path_along_worst_axis_1e-16_ohm_m2": 395, "spin_polarisation_of_current_percent": 0}, "structure": {"cell": {"a": 8.618, "c": 7.13}, "sites": [["Sr", "4d", "1/3", "2/3", 0], ["Ca", "6g", 0.2522, 0, 0.25], ["As", "6g", 0.6139, 0, 0.25]], "relaxed_in": "r²SCAN+rVV10", "starting_structure": "a calculated one from the Alexandria database"}, "ground_state": {"method": "r²SCAN+rVV10", "program": "dft", "energy_above_hull_meV_per_atom": 18, "magnetic_order": "ferromagnetic", "kind_of_order_is_decided_in_this_method": false}, "notes_on_the_results": {"notes": ["The plasma frequency is 0.57 eV in the ab plane and 1.21 along c, with a root mean square of 0.84.", "The resistivity times λ is 395 × 10⁻¹⁶ Ω m² in the ab plane and 109 along c, with a harmonic mean of 210.", "The mean plasma frequency is 0.59 eV for the majority spin and 0.59 eV for the minority spin, which add in squares. In these sums the two spins have 0.05 and 0.05 states per eV and atom, with root-mean-square velocities of 2.91 and 2.88 × 10⁵ m/s. With one relaxation time, the current's spin polarisation is 0%.", "In this method it has few carriers, whose number rests on a slight overlap of the bands, so these figures are only rough.", "The remaining notes are on the crystal's structure and ground state.", "The magnetic order is undecided, since a rougher run with opposed spins, which are slight within the atomic spheres, ended near or below parallel spins and wasn't followed up. DFT often gives a metal weak moments that the real one lacks, so this one's may not be real."]}, "run_times": {"this_property": ["r²SCAN+rVV10 single point with band energies, 5 runs (16 atoms, 252 k-points, spin-polarised): from 27 s (bands at 28 k-points) to 86 s (bands at 320 k-points) on 16 vCPUs (AMD EPYC), summing to 4.3 min.", "BoltzTraP2, band interpolation and Boltzmann transport, 3 runs (16 atoms): from 3 s (5 bands, 28 irreducible k-points) to 3 s (4 bands, 112 irreducible k-points) on 4 vCPUs (AMD EPYC), summing to 9 s.", "Together these used 70 vCPU-minutes."]}}